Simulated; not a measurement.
{"formula": "AgHg2PdF8", "space_group": "P2/m", "property": "magnetic ground state among collinear orders", "method": {"name": "r²SCAN", "program": "dft", "known_error": "On insulators without a U in our tests, it told rightly whether a magnet has a net moment or is an antiferromagnet in 124 of 135, missed measured ordered moments by 0.4 μB on average, and gave an order to 9 of 22 that really have none. Its competing phases and elements may have used any of our builds. Put on one zero, their energies agreed within 0.13 meV per atom in nine of ten, but about one magnetic run in fifty ended in another state."}, "notes": ["The moments are spins alone, and a site's is that within a sphere whose radius is about 0.4 of its atom's shortest bond.", "A label such as F2 counts that element's sites, in the structure's order.", "The values with spin–orbit coupling rest on a further run, with no atom moved and the spins started along c. All the others leave it out."], "caution": "Some of these results are doubtful; see the notes after them.", "structure": {"cell": {"a": 4.886, "b": 7.167, "c": 5.236, "beta": 90.73}, "sites": [["Ag", "1a", 0, 0, 0], ["Hg", "2l", 0.5, 0.2513, 0.5], ["Pd", "1b", 0, 0.5, 0], ["F", "2m", 0.3826, 0, 0.2632], ["F", "2n", 0.3602, 0.5, 0.2558], ["F", "4o", 0.1219, 0.2948, 0.778]], "relaxed_in": "r²SCAN", "starting_structure": "a calculated one from the Alexandria database"}, "values": {"magnetic_order": "antiferromagnetic", "kind_of_order_is_decided_in_this_method": true, "net_moment_μB_per_formula_unit": 0.0, "site_moments_μB": {"Pd": [0.62, -0.62], "F2": [0.09, -0.09]}, "with_spin_orbit": {"sizes_of_spin_moments_μB": {"Pd": 0.62}}, "without_it_on_the_same_k_points": {"sizes_of_spin_moments_μB": {"Pd": 0.62}}, "list_of_orders": [{"order": "the ground state's order (spins opposed in all of the Pd–Pd pairs at 4.89 Å, none at 5.24 Å, none at 7.17 Å and all at 7.21 Å)", "energy_meV_per_magnetic_atom": -7.9}, {"order": "spins opposed in none of the Pd–Pd pairs at 4.89 Å, all at 5.24 Å, none at 7.17 Å and all at 7.21 Å", "energy_meV_per_magnetic_atom": -7.7}, {"order": "spins opposed in all of the Pd–Pd pairs at 4.89 Å, all at 5.24 Å, all at 7.17 Å and none at 7.21 Å", "energy_meV_per_magnetic_atom": -1.8}, {"order": "parallel spins", "energy_meV_per_magnetic_atom": 0}]}, "ground_state": {"method": "r²SCAN", "program": "dft", "energy_above_hull_meV_per_atom": 51}, "notes_on_the_results": {"notes": ["By their coarse meshes of k-points, the list's energies can be several meV off.", "The crystal's relaxation moved far from the starting structure.", "Spins are opposed in all of the Pd–Pd pairs at 4.89 Å and in none at 5.24 Å. The spins form alternating (100) layers, 4.9 Å apart.", "This is the lowest state found from 18 collinear starts. The list's distances and energies, per Pd, are from rougher runs with fewer k-points, on one structure close to the final one. With the two compared states relaxed and with the full k-points, this state lies 3.4 meV per Pd below parallel spins. The list leaves out further states, from +0.1 up.", "Without a U, the gap in r²SCAN of a compound with moments on an open d shell can be several times too narrow."]}}